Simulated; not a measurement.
{"pair": "F–Te", "atomic_numbers": [9, 52], "series": ["Short-range repulsion between F and another atom", "Short-range repulsion between Te and another atom"], "about": "The energy of two neutral atoms as they're pushed together, over that of the separate atoms in the same method. It sets how an ion scatters and slows in plasma etching, sputtering and implantation. Each value is that of the lowest electronic state found with the nuclei at rest. A real collision can be too fast to stay in that state, and can eject electrons, and in a solid the neighbours change the last few eV.", "method": "All-electron calculations in PySCF, spin-unrestricted, with scalar relativity (spin-free X2C), Gaussian nuclei, density fitting and no spin–orbit coupling. The basis is Dyall's uncontracted all-electron triple-zeta one, to which we added even-tempered diffuse functions, and d and f functions in its gaps. It has no counterpoise correction. Of the functionals, r²SCAN is the main one, and only ωB97M-V has a term for dispersion.", "search": "At each distance r²SCAN searched the spins and the numbers of filled σ, π, δ and φ orbitals, in the like double-zeta basis, with real orbitals and the symmetry C2v. It moved one electron at a time, tried the neighbouring distances' configurations and orbitals, and tried opposite spins on the two atoms. The other methods ranked up to twelve of its configurations within 2 eV of its lowest, in that basis. Its own lowest few and each of theirs were then run in the triple-zeta basis, where each method gives its lowest. They all start from r²SCAN's orbitals, so they can miss a state that it puts higher or lacks, as where Hartree–Fock would part the two spins further, or slide into another of the same symmetry. No solution's stability was tested, so one may be a saddle point, and too high. For each free atom, up to eight within 2 eV were run in every method. A d-block atom was also run from every high-spin filling of its s and d orbitals, and of their hybrids. Under about 100 eV, Hartree–Fock then made a like search of its own for the pair, and gives the lower of its two results. MP2 and CCSD(T) weren't run on that search's states.", "correlated_methods": "CCSD(T) is unrestricted MP2 in the triple-zeta basis, plus the difference between CCSD(T) and MP2 in the double-zeta one, without its highest empty orbitals. For the pair it's the lowest over the configurations that are lowest in r²SCAN, ωB97M-V or MP2. A run with an amplitude over 0.6 has broken down, and isn't counted, for the pair or for an atom. CCSD(T) also needs the same Hartree–Fock determinant in both bases. So under 100 eV it isn't given where a jump in the difference between their MP2 correlation energies suggests otherwise, as at about 0.2% of points. MP2 and CCSD(T) correlate the outer 31 of the 61 electrons, and are given only at distances where a gap still lies between those and the rest. In MP2 tests of four heavy pairs that freeze shallow shells, that raised the repulsion by up to 4% at 20 to 110 eV, and by up to 16% at a few eV.", "formulas": "ZBL, Kr–C and Molière aren't calculations of this pair. They're the general screened Coulomb formulas that simulators of sputtering and implantation use, with the last two on Firsov's screening length, as in SDTrimSP's manual (Mutzke et al., report IPP 2019-02).", "numerical_checks": "A sample of 89 pairs was searched again, about twice as widely. Atoms with open d shells are the hardest to search, and there is one such atom in 39 of those pairs, and two in 14. Of the sample's 1845 distances, the second search was over 0.05 eV lower at 5 (at worst by 0.08 eV, for Mg–La at 2.2 Å, or 4% of its energy of 2.11 eV), and the first at 4 (at worst by 0.12 eV, for Br–Zr at 2 Å, or 7.1% of its energy of -1.67 eV). At 24 test geometries of 12 pairs, a much finer grid, exact integrals on the same density, and dropping fewer nearly dependent functions each moved r²SCAN's repulsion by at most 0.004 eV, and at most 0.7%.", "lab_check": "This sort of pair hasn't been checked against measurements, which we have only for pairs of noble gases. Pairs of noble gases missed our check against 26 curves of 14 pairs, which were fitted to the scattering of fast beams between 1954 and 1974, and mostly come from one review (Leonas, Sov. Phys. Usp. 15, 266 (1973)). At the middles of those curves, from 0.4 to 78 eV, r²SCAN's closest approach is off by a mean 5.4% (the mark was 5%, the signed mean is +3.7% and the worst 13%), CCSD(T)'s by 5.4% and the ZBL formula's by 9.7%. In its changes between pairs, of a mean 0.61 Å, r²SCAN is off by 21% (the mark was a third), with the right sign in 219 of the 222 over 0.1 Å.", "free_atoms_in_r²SCAN": {"F": {"spin": 1, "highest_filled_level_eV": -10.77}, "Te": {"spin": 2, "highest_filled_level_eV": -5.5}}, "energies_eV": [{"distance_Å": 0.2, "r²SCAN": 8547.4, "LDA": 8532.1, "PBE0": 8544.7, "ωB97M-V": 8548.2, "Hartree–Fock": 8557.5, "MP2": 8552.5, "CCSD(T)": 8553.3, "ZBL": 8570.3, "Kr–C": 8361.4, "Molière": 8117.1}, {"distance_Å": 0.25, "r²SCAN": 5262.6, "LDA": 5249.7, "PBE0": 5260.6, "ωB97M-V": 5263.2, "Hartree–Fock": 5270.7, "MP2": 5265.5, "CCSD(T)": 5266.3, "ZBL": 5308.2, "Kr–C": 5214.2, "Molière": 5169.2}, {"distance_Å": 0.3, "r²SCAN": 3468.7, "LDA": 3457.0, "PBE0": 3467.3, "ωB97M-V": 3469.6, "Hartree–Fock": 3477.1, "MP2": 3471.2, "CCSD(T)": 3472.1, "ZBL": 3478.2, "Kr–C": 3440.7, "Molière": 3515.3}, {"distance_Å": 0.35, "r²SCAN": 2417.3, "LDA": 2406.6, "PBE0": 2416.1, "ωB97M-V": 2418.4, "Hartree–Fock": 2426.1, "MP2": 2420.0, "CCSD(T)": 2420.9, "ZBL": 2376.2, "Kr–C": 2363.1, "Molière": 2502.6}, {"distance_Å": 0.4, "r²SCAN": 1736.2, "LDA": 1726.7, "PBE0": 1735.3, "ωB97M-V": 1737.4, "Hartree–Fock": 1744.9, "MP2": 1739.0, "CCSD(T)": 1739.9, "ZBL": 1677.2, "Kr–C": 1672.9, "Molière": 1840.8}, {"distance_Å": 0.45, "r²SCAN": 1259.7, "LDA": 1251.4, "PBE0": 1258.8, "ωB97M-V": 1260.8, "Hartree–Fock": 1267.4, "MP2": 1262.1, "CCSD(T)": 1262.8, "ZBL": 1215.4, "Kr–C": 1213.4, "Molière": 1386.6}, {"distance_Å": 0.5, "r²SCAN": 924.1, "LDA": 916.9, "PBE0": 923.4, "ωB97M-V": 925.1, "Hartree–Fock": 931.0, "MP2": 926.1, "CCSD(T)": 926.8, "ZBL": 900.0, "Kr–C": 897.9, "Molière": 1063.2}, {"distance_Å": 0.6, "r²SCAN": 521.7, "LDA": 516.1, "PBE0": 521.2, "ωB97M-V": 522.5, "Hartree–Fock": 527.2, "MP2": 523.1, "CCSD(T)": 523.7, "ZBL": 519.4, "Kr–C": 516.0, "Molière": 648.9}, {"distance_Å": 0.7, "r²SCAN": 314.1, "LDA": 309.5, "PBE0": 313.5, "ωB97M-V": 314.7, "Hartree–Fock": 318.5, "MP2": 315.1, "CCSD(T)": 315.5, "ZBL": 315.7, "Kr–C": 312.1, "Molière": 409.8}, {"distance_Å": 0.8, "r²SCAN": 197.7, "LDA": 193.7, "PBE0": 197.2, "ωB97M-V": 198.3, "Hartree–Fock": 201.9, "MP2": 198.3, "CCSD(T)": 198.8, "ZBL": 199.5, "Kr–C": 196.1, "Molière": 264.8}, {"distance_Å": 0.9, "r²SCAN": 124.5, "LDA": 120.9, "PBE0": 124.1, "ωB97M-V": 124.9, "Hartree–Fock": 128.5, "MP2": 124.5, "CCSD(T)": 125.2, "ZBL": 129.8, "Kr–C": 127.0, "Molière": 174.0}, {"distance_Å": 1.0, "r²SCAN": 74.83, "LDA": 71.98, "PBE0": 74.56, "ωB97M-V": 75.12, "Hartree–Fock": 77.84, "MP2": 74.71, "CCSD(T)": 75.2, "ZBL": 86.55, "Kr–C": 84.14, "Molière": 115.8}, {"distance_Å": 1.1, "r²SCAN": 43.28, "LDA": 40.99, "PBE0": 43.11, "ωB97M-V": 43.49, "Hartree–Fock": 45.61, "MP2": 43.12, "CCSD(T)": 43.47, "ZBL": 58.88, "Kr–C": 56.75, "Molière": 77.89}, {"distance_Å": 1.2, "r²SCAN": 23.81, "LDA": 21.9, "PBE0": 23.72, "ωB97M-V": 23.97, "Hartree–Fock": 25.79, "MP2": 23.66, "CCSD(T)": 23.93, "ZBL": 40.77, "Kr–C": 38.81, "Molière": 52.82}, {"distance_Å": 1.3, "r²SCAN": 12.0, "LDA": 10.33, "PBE0": 11.96, "ωB97M-V": 12.11, "Hartree–Fock": 13.82, "MP2": 11.85, "CCSD(T)": 12.09, "ZBL": 28.68, "Kr–C": 26.83, "Molière": 36.07}, {"distance_Å": 1.4, "r²SCAN": 4.924, "LDA": 3.413, "PBE0": 4.918, "ωB97M-V": 5.003, "Hartree–Fock": 6.693, "MP2": 4.792, "CCSD(T)": 5.005, "ZBL": 20.47, "Kr–C": 18.72, "Molière": 24.78}, {"distance_Å": 1.5, "r²SCAN": 0.761, "LDA": -0.649, "PBE0": 0.782, "ωB97M-V": 0.813, "Hartree–Fock": 2.551, "MP2": 0.642, "CCSD(T)": 0.844, "ZBL": 14.8, "Kr–C": 13.15, "Molière": 17.11}, {"distance_Å": 1.6, "r²SCAN": -1.613, "LDA": -2.956, "PBE0": -1.569, "ωB97M-V": -1.578, "Hartree–Fock": 0.237, "MP2": -1.718, "CCSD(T)": -1.52, "ZBL": 10.84, "Kr–C": 9.294, "Molière": 11.87}, {"distance_Å": 1.8, "r²SCAN": -3.476, "LDA": -4.742, "PBE0": -3.394, "ωB97M-V": -3.453, "Hartree–Fock": -1.46, "MP2": -3.552, "CCSD(T)": -3.359, "ZBL": 6.005, "Kr–C": 4.707, "Molière": 5.772}], "closest_approach": {"about": "The turning point of a head-on collision with that energy in the centre-of-mass frame, by interpolating each method's energies.", "values": [{"energy_eV": 1, "distance_Å": {"r²SCAN": 1.492, "LDA": 1.453, "PBE0": 1.493, "ωB97M-V": 1.494, "Hartree–Fock": 1.558, "MP2": 1.489, "CCSD(T)": 1.495, "ZBL": 2.495, "Kr–C": 2.27, "Molière": 2.3}, "formulas'_errors_in_%_of_r²SCAN's_distance": {"ZBL": 67.2, "Kr–C": 52.1, "Molière": 54.1}, "of_the_methods_but_Hartree–Fock": {"spread_in_%_of_r²SCAN's_distance": 2.8, "against_ZBL": "all stop the atoms closer together"}}, {"energy_eV": 3, "distance_Å": {"r²SCAN": 1.44, "LDA": 1.408, "PBE0": 1.44, "ωB97M-V": 1.441, "Hartree–Fock": 1.486, "MP2": 1.437, "CCSD(T)": 1.441, "ZBL": 2.054, "Kr–C": 1.935, "Molière": 1.985}, "formulas'_errors_in_%_of_r²SCAN's_distance": {"ZBL": 42.6, "Kr–C": 34.4, "Molière": 37.9}, "of_the_methods_but_Hartree–Fock": {"spread_in_%_of_r²SCAN's_distance": 2.3, "against_ZBL": "all stop the atoms closer together"}}, {"energy_eV": 10, "distance_Å": {"r²SCAN": 1.323, "LDA": 1.304, "PBE0": 1.323, "ωB97M-V": 1.325, "Hartree–Fock": 1.347, "MP2": 1.322, "CCSD(T)": 1.325, "ZBL": 1.626, "Kr–C": 1.579, "Molière": 1.647}, "formulas'_errors_in_%_of_r²SCAN's_distance": {"ZBL": 22.9, "Kr–C": 19.3, "Molière": 24.5}, "of_the_methods_but_Hartree–Fock": {"spread_in_%_of_r²SCAN's_distance": 1.6, "against_ZBL": "all stop the atoms closer together"}}, {"energy_eV": 30, "distance_Å": {"r²SCAN": 1.163, "LDA": 1.151, "PBE0": 1.162, "ωB97M-V": 1.164, "Hartree–Fock": 1.174, "MP2": 1.162, "CCSD(T)": 1.163, "ZBL": 1.287, "Kr–C": 1.27, "Molière": 1.349}, "formulas'_errors_in_%_of_r²SCAN's_distance": {"ZBL": 10.7, "Kr–C": 9.2, "Molière": 16.0}, "of_the_methods_but_Hartree–Fock": {"spread_in_%_of_r²SCAN's_distance": 1.0, "against_ZBL": "all stop the atoms closer together"}}, {"energy_eV": 100, "distance_Å": {"r²SCAN": 0.944, "LDA": 0.938, "PBE0": 0.943, "ωB97M-V": 0.945, "Hartree–Fock": 0.951, "MP2": 0.944, "CCSD(T)": 0.945, "ZBL": 0.964, "Kr–C": 0.957, "Molière": 1.037}, "formulas'_errors_in_%_of_r²SCAN's_distance": {"ZBL": 2.1, "Kr–C": 1.4, "Molière": 9.8}, "of_the_methods_but_Hartree–Fock": {"spread_in_%_of_r²SCAN's_distance": 0.8, "against_ZBL": "all stop the atoms closer together"}}, {"energy_eV": 300, "distance_Å": {"r²SCAN": 0.71, "LDA": 0.706, "PBE0": 0.709, "ωB97M-V": 0.71, "Hartree–Fock": 0.713, "MP2": 0.71, "CCSD(T)": 0.711, "ZBL": 0.711, "Kr–C": 0.708, "Molière": 0.771}, "formulas'_errors_in_%_of_r²SCAN's_distance": {"ZBL": 0.2, "Kr–C": -0.2, "Molière": 8.7}, "of_the_methods_but_Hartree–Fock": {"spread_in_%_of_r²SCAN's_distance": 0.6, "against_ZBL": "all stop the atoms closer together"}}, {"energy_eV": 1000, "distance_Å": {"r²SCAN": 0.4871, "LDA": 0.4858, "PBE0": 0.4869, "ωB97M-V": 0.4872, "Hartree–Fock": 0.4882, "MP2": 0.4874, "CCSD(T)": 0.4875, "ZBL": 0.4821, "Kr–C": 0.4818, "Molière": 0.512}, "formulas'_errors_in_%_of_r²SCAN's_distance": {"ZBL": -1.0, "Kr–C": -1.1, "Molière": 5.1}, "of_the_methods_but_Hartree–Fock": {"spread_in_%_of_r²SCAN's_distance": 0.3, "against_ZBL": "all stop the atoms farther apart"}}, {"energy_eV": 3000, "distance_Å": {"r²SCAN": 0.3194, "LDA": 0.3189, "PBE0": 0.3193, "ωB97M-V": 0.3194, "Hartree–Fock": 0.3198, "MP2": 0.3195, "CCSD(T)": 0.3196, "ZBL": 0.3188, "Kr–C": 0.3177, "Molière": 0.3226}, "formulas'_errors_in_%_of_r²SCAN's_distance": {"ZBL": -0.2, "Kr–C": -0.5, "Molière": 1.0}, "of_the_methods_but_Hartree–Fock": {"spread_in_%_of_r²SCAN's_distance": 0.2, "against_ZBL": "all stop the atoms farther apart"}}]}, "momentum_transfer_cross_section": {"about": "The classical scattering integral of 1 − cos θ over the impact area, at that energy in the centre-of-mass frame, by our own quadrature. A calculated curve counts only where it's positive, so the pair's attraction is left out. The nuclear stopping is the energy that the moving atom loses to one at rest, integrated over the impact area, and so is that area times half its loss in a head-on collision. It's for the elements' mean masses, and leaves out electronic stopping.", "values": [{"energy_eV": 100, "area_Å²": {"r²SCAN": 3.24, "LDA": 3.2, "PBE0": 3.24, "ωB97M-V": 3.25, "Hartree–Fock": 3.29, "MP2": 3.24, "CCSD(T)": 3.25, "ZBL": 3.5, "Kr–C": 3.45, "Molière": 3.99}, "formulas'_errors_in_%_of_r²SCAN's_area": {"ZBL": 7.8, "Kr–C": 6.3, "Molière": 23.1}, "nuclear_stopping": {"F on Te": {"energy_in_the_laboratory_eV": 115, "eV_Å²": {"r²SCAN": 84.1, "ZBL": 90.6}}, "Te on F": {"energy_in_the_laboratory_eV": 772, "eV_Å²": {"r²SCAN": 565.0, "ZBL": 609.0}}}}, {"energy_eV": 300, "area_Å²": {"r²SCAN": 1.98, "LDA": 1.96, "PBE0": 1.98, "ωB97M-V": 1.98, "Hartree–Fock": 2.0, "MP2": 1.98, "CCSD(T)": 1.99, "ZBL": 1.97, "Kr–C": 1.95, "Molière": 2.32}, "formulas'_errors_in_%_of_r²SCAN's_area": {"ZBL": -0.6, "Kr–C": -1.4, "Molière": 17.0}, "nuclear_stopping": {"F on Te": {"energy_in_the_laboratory_eV": 345, "eV_Å²": {"r²SCAN": 154.0, "ZBL": 153.0}}, "Te on F": {"energy_in_the_laboratory_eV": 2315, "eV_Å²": {"r²SCAN": 1040.0, "ZBL": 1030.0}}}}, {"energy_eV": 1000, "area_Å²": {"r²SCAN": 0.967, "LDA": 0.961, "PBE0": 0.966, "ωB97M-V": 0.968, "Hartree–Fock": 0.973, "MP2": 0.969, "CCSD(T)": 0.969, "ZBL": 0.951, "Kr–C": 0.948, "Molière": 1.1}, "formulas'_errors_in_%_of_r²SCAN's_area": {"ZBL": -1.7, "Kr–C": -2.0, "Molière": 14.0}, "nuclear_stopping": {"F on Te": {"energy_in_the_laboratory_eV": 1149, "eV_Å²": {"r²SCAN": 251.0, "ZBL": 246.0}}, "Te on F": {"energy_in_the_laboratory_eV": 7716, "eV_Å²": {"r²SCAN": 1680.0, "ZBL": 1660.0}}}}, {"energy_eV": 3000, "area_Å²": {"r²SCAN": 0.45, "LDA": 0.448, "PBE0": 0.45, "ωB97M-V": 0.45, "Hartree–Fock": 0.451, "MP2": 0.45, "CCSD(T)": 0.451, "ZBL": 0.44, "Kr–C": 0.439, "Molière": 0.475}, "formulas'_errors_in_%_of_r²SCAN's_area": {"ZBL": -2.3, "Kr–C": -2.5, "Molière": 5.6}, "nuclear_stopping": {"F on Te": {"energy_in_the_laboratory_eV": 3447, "eV_Å²": {"r²SCAN": 350.0, "ZBL": 342.0}}, "Te on F": {"energy_in_the_laboratory_eV": 23149, "eV_Å²": {"r²SCAN": 2350.0, "ZBL": 2300.0}}}}]}, "electronic_states": {"about": "In r²SCAN. The screening is the energy as a share of the bare nuclei's repulsion. The spin is the excess of electrons with one spin over those with the other, or 2S. Where S² is well over S(S + 1), the determinant mixes several spin states, and its spin needn't be the true ground state's. Other methods' spins are given where their lowest configuration's differs. A dipole is positive if the second atom's end is. The next configuration's energy is over the lowest's, and is given only where one that was run lies within 1 eV. It has to differ in its numbers of σ, π, δ or φ electrons, or of doubly filled orbitals.", "values": [{"distance_Å": 0.2, "screening": 0.254, "electrons": "25 σ, 28 π, 8 δ", "spin": 1, "S²": 0.75, "highest_filled_level_eV": -2.47, "dipole_D": 4.14, "starts_tried": 7}, {"distance_Å": 0.25, "screening": 0.195, "electrons": "25 σ, 28 π, 8 δ", "spin": 1, "S²": 0.75, "highest_filled_level_eV": -2.63, "dipole_D": 3.75, "starts_tried": 8}, {"distance_Å": 0.3, "screening": 0.154, "electrons": "25 σ, 28 π, 8 δ", "spin": 1, "S²": 0.75, "highest_filled_level_eV": -3.19, "dipole_D": 2.36, "starts_tried": 6}, {"distance_Å": 0.35, "screening": 0.126, "electrons": "25 σ, 28 π, 8 δ", "spin": 1, "S²": 0.76, "highest_filled_level_eV": -4.47, "dipole_D": 0.75, "starts_tried": 5}, {"distance_Å": 0.4, "screening": 0.103, "electrons": "25 σ, 28 π, 8 δ", "spin": 1, "S²": 0.76, "highest_filled_level_eV": -4.97, "dipole_D": 0.57, "starts_tried": 5}, {"distance_Å": 0.45, "screening": 0.0841, "electrons": "25 σ, 28 π, 8 δ", "spin": 1, "S²": 0.76, "highest_filled_level_eV": -4.52, "dipole_D": 1.21, "starts_tried": 5}, {"distance_Å": 0.5, "screening": 0.0686, "electrons": "25 σ, 28 π, 8 δ", "spin": 1, "S²": 0.76, "highest_filled_level_eV": -4.04, "dipole_D": 1.96, "starts_tried": 5}, {"distance_Å": 0.6, "screening": 0.0465, "electrons": "25 σ, 28 π, 8 δ", "spin": 1, "S²": 0.76, "highest_filled_level_eV": -3.68, "dipole_D": 1.72, "starts_tried": 5}, {"distance_Å": 0.7, "screening": 0.0326, "electrons": "25 σ, 28 π, 8 δ", "spin": 1, "S²": 0.76, "highest_filled_level_eV": -3.57, "dipole_D": -1.85, "starts_tried": 6}, {"distance_Å": 0.8, "screening": 0.0235, "electrons": "25 σ, 28 π, 8 δ", "spin": 1, "S²": 0.75, "highest_filled_level_eV": -4.85, "dipole_D": -3.6, "starts_tried": 6}, {"distance_Å": 0.9, "screening": 0.0166, "electrons": "26 σ, 27 π, 8 δ", "spin": 1, "S²": 0.76, "highest_filled_level_eV": -4.67, "dipole_D": -3.94, "starts_tried": 9}, {"distance_Å": 1.0, "screening": 0.0111, "electrons": "26 σ, 27 π, 8 δ", "spin": 1, "S²": 0.76, "highest_filled_level_eV": -4.27, "dipole_D": -3.16, "starts_tried": 9}, {"distance_Å": 1.1, "screening": 0.00706, "electrons": "26 σ, 27 π, 8 δ", "spin": 1, "S²": 0.76, "highest_filled_level_eV": -4.18, "dipole_D": -2.65, "starts_tried": 8}, {"distance_Å": 1.2, "screening": 0.00424, "electrons": "26 σ, 27 π, 8 δ", "spin": 1, "S²": 0.76, "highest_filled_level_eV": -4.24, "dipole_D": -2.16, "starts_tried": 8}, {"distance_Å": 1.3, "screening": 0.00232, "electrons": "26 σ, 27 π, 8 δ", "spin": 1, "S²": 0.76, "highest_filled_level_eV": -4.38, "dipole_D": -1.62, "starts_tried": 8}, {"distance_Å": 1.4, "screening": 0.00102, "electrons": "26 σ, 27 π, 8 δ", "spin": 1, "S²": 0.76, "highest_filled_level_eV": -4.57, "dipole_D": -1.05, "starts_tried": 8}, {"distance_Å": 1.5, "screening": 0.000169, "electrons": "26 σ, 27 π, 8 δ", "spin": 1, "S²": 0.76, "highest_filled_level_eV": -4.77, "dipole_D": -0.46, "starts_tried": 8}, {"distance_Å": 1.6, "screening": -0.000383, "electrons": "26 σ, 27 π, 8 δ", "spin": 1, "S²": 0.76, "highest_filled_level_eV": -4.99, "dipole_D": 0.13, "starts_tried": 8}, {"distance_Å": 1.8, "screening": -0.000928, "electrons": "26 σ, 27 π, 8 δ", "spin": 1, "S²": 0.76, "highest_filled_level_eV": -5.42, "dipole_D": 1.27, "starts_tried": 9}]}, "convergence_with_the_basis": [{"distance_Å": 0.3, "r²SCAN_eV": {"double_zeta": 3495.2, "triple_zeta": 3468.7, "quadruple_zeta": 3465.7}, "triple_over_quadruple_in_%": 0.1}, {"distance_Å": 0.7, "r²SCAN_eV": {"double_zeta": 320.0, "triple_zeta": 314.1, "quadruple_zeta": 313.3}, "triple_over_quadruple_in_%": 0.3}, {"distance_Å": 1.2, "r²SCAN_eV": {"double_zeta": 24.14, "triple_zeta": 23.81, "quadruple_zeta": 23.76}, "triple_over_quadruple_in_%": 0.2}, {"distance_Å": 1.4, "r²SCAN_eV": {"double_zeta": 5.144, "triple_zeta": 4.924, "quadruple_zeta": 4.889}, "triple_over_quadruple_in_%": 0.7}], "against_VASP": {"about": "How close VASP's PAW files can come. These are other runs than those above: r²SCAN without spin and with Fermi smearing of 0.3 eV, for the pair and its atoms, so that both codes treat spin and occupations alike. The values are free energies. VASP had its PBE-made files, a cubic box of 11 Å and the stated cutoff. Its error is against PySCF with all electrons, and includes those of its frozen cores, its overlapping spheres, its cutoff and its box, and that of PySCF's basis. The box's reached 3.5% in tests with Cs, at 3 eV. VASP's error is given as a percentage only where the all-electron repulsion is over 3 eV. A null is a run that didn't converge or finish, as VASP's may not where its spheres overlap far.", "values": [{"distance_Å": 0.8, "all_electrons_eV": 197.2, "VASP_eV": {"F and Te at 400 eV": 118.4, "F_h_GW and Te_sv_GW at 900 eV": 210.6}, "error_in_%": {"F and Te at 400 eV": -40.0, "F_h_GW and Te_sv_GW at 900 eV": 6.8}}, {"distance_Å": 0.9, "all_electrons_eV": 123.7, "VASP_eV": {"F and Te at 400 eV": 76.56, "F_h_GW and Te_sv_GW at 900 eV": 130.0}, "error_in_%": {"F and Te at 400 eV": -38.1, "F_h_GW and Te_sv_GW at 900 eV": 5.1}}, {"distance_Å": 1.0, "all_electrons_eV": 74.01, "VASP_eV": {"F and Te at 400 eV": 49.29, "F_h_GW and Te_sv_GW at 900 eV": 77.54}, "error_in_%": {"F and Te at 400 eV": -33.4, "F_h_GW and Te_sv_GW at 900 eV": 4.8}}, {"distance_Å": 1.1, "all_electrons_eV": 42.44, "VASP_eV": {"F and Te at 400 eV": 30.99, "F_h_GW and Te_sv_GW at 900 eV": 43.87}, "error_in_%": {"F and Te at 400 eV": -27.0, "F_h_GW and Te_sv_GW at 900 eV": 3.4}}, {"distance_Å": 1.2, "all_electrons_eV": 22.97, "VASP_eV": {"F and Te at 400 eV": 18.42, "F_h_GW and Te_sv_GW at 900 eV": 23.36}, "error_in_%": {"F and Te at 400 eV": -19.8, "F_h_GW and Te_sv_GW at 900 eV": 1.7}}, {"distance_Å": 1.3, "all_electrons_eV": 11.16, "VASP_eV": {"F and Te at 400 eV": 9.72, "F_h_GW and Te_sv_GW at 900 eV": 11.22}, "error_in_%": {"F and Te at 400 eV": -12.9, "F_h_GW and Te_sv_GW at 900 eV": 0.6}}, {"distance_Å": 1.4, "all_electrons_eV": 4.077, "VASP_eV": {"F and Te at 400 eV": 3.779, "F_h_GW and Te_sv_GW at 900 eV": 4.071}, "error_in_%": {"F and Te at 400 eV": -7.3, "F_h_GW and Te_sv_GW at 900 eV": -0.1}}, {"distance_Å": 1.5, "all_electrons_eV": -0.089, "VASP_eV": {"F and Te at 400 eV": -0.105, "F_h_GW and Te_sv_GW at 900 eV": -0.107}}, {"distance_Å": 1.6, "all_electrons_eV": -2.463, "VASP_eV": {"F and Te at 400 eV": -2.464, "F_h_GW and Te_sv_GW at 900 eV": -2.484}}, {"distance_Å": 1.8, "all_electrons_eV": -4.325, "VASP_eV": {"F and Te at 400 eV": -4.347, "F_h_GW and Te_sv_GW at 900 eV": -4.34}}, {"distance_Å": 2.0, "all_electrons_eV": -4.419, "VASP_eV": {"F and Te at 400 eV": -4.436, "F_h_GW and Te_sv_GW at 900 eV": -4.429}}]}, "run_times": ["a free atom's levels in PySCF, in r²SCAN and then Hartree–Fock, to choose its frozen core, 2 runs (1 atoms): 3 to 5 s each on 16 vCPUs (AMD EPYC).", "all-electron runs of a free atom in PySCF: a search of its configurations in r²SCAN, and then LDA, PBE0, ωB97M-V, Hartree–Fock, MP2 and CCSD(T), 2 runs (1 atoms): 6 to 182 s each on 16 vCPUs (AMD EPYC).", "all-electron runs of the pair at each distance in PySCF: a search of its configurations in r²SCAN, and then LDA, PBE0, ωB97M-V, Hartree–Fock, MP2 and CCSD(T) (2 atoms): 1,116 s on 32 vCPUs (AMD EPYC).", "a search of the pair's configurations, in all-electron Hartree–Fock in PySCF (2 atoms): 196 s on 16 vCPUs (AMD EPYC).", "all-electron r²SCAN single points without spin in PySCF, of the pair and its atoms (2 atoms): 52 s on 16 vCPUs (AMD EPYC)."]}